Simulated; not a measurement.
{"formula": "La2Mg4RhAu", "space_group": "Amm2", "property": "plasma frequency and Fermi velocity", "method": {"name": "r²SCAN", "program": "The DFT code and BoltzTraP2 26.3.1", "known_error": "In our tests on 28 metals, its plasma frequencies missed the measured ones by 13% in the median and were mostly too high, most of all in the magnets Fe and FeSn, at 1.7 and 2.6 times the measured."}, "notes": ["BoltzTraP2 interpolated the bands from 3400 irreducible k-points. The sums over the Fermi surface are at 300 K, without spin–orbit coupling. The plasma frequency is Drude's, unscreened. All electrons are taken to have one mean free path λ, which isn't calculated. Correlations that make electrons heavier are left out."], "values": {"plasma_frequency_eV": 2.93, "rms_fermi_velocity_1e5_m_per_s": 3.9, "resistivity_times_mean_free_path_1e-16_ohm_m2": 23.9, "lowest_plasma_frequency_eV": 2.1, "highest_plasma_frequency_eV": 3.78, "resistivity_times_mean_free_path_along_best_axis_1e-16_ohm_m2": 15.3, "resistivity_times_mean_free_path_along_worst_axis_1e-16_ohm_m2": 39.5}, "structure": {"cell": {"a": 8.186, "b": 4.494, "c": 10.426}, "sites": [["La", "2a", 0, 0, 0], ["La", "2b", 0.5, 0, 0.1088], ["Mg", "4c", 0.1897, 0, 0.7059], ["Mg", "4c", 0.2965, 0, 0.3923], ["Rh", "2a", 0, 0, 0.2506], ["Au", "2b", 0.5, 0, 0.8211]], "relaxed_in": "r²SCAN", "starting_structure": "a calculated one from the Open Quantum Materials Database"}, "ground_state": {"method": "r²SCAN", "program": "dft", "energy_above_hull_meV_per_atom": 0, "magnetic_order": "none"}, "notes_on_the_results": {"notes": ["The plasma frequency is 3.78 eV along b, 2.65 along a and 2.10 along c, with a root mean square of 2.93. On their own k-mesh, these sums have 0.52 states per eV and atom at the Fermi level.", "The resistivity times λ is 15.3 × 10⁻¹⁶ Ω m² along b, 28.9 along a and 39.5 along c, with a harmonic mean of 23.9."]}, "run_times": {"this_property": ["r²SCAN single point with band energies (8 atoms, 240 k-points, bands at 88 k-points): 31 s on 4 vCPUs (AMD EPYC).", "r²SCAN single point with band energies, 9 runs (8 atoms, 240 k-points): from 18 s (bands at 193 k-points) to 50 s (bands at 1,700 k-points) on 16 vCPUs (AMD EPYC), summing to 4.7 min.", "BoltzTraP2, band interpolation and Boltzmann transport, 4 runs (8 atoms, 5 bands): from 3 s (88 irreducible k-points) to 10 s (1,260 irreducible k-points) on 4 vCPUs (AMD EPYC), summing to 19 s.", "BoltzTraP2, band interpolation and Boltzmann transport (8 atoms, 5 bands, 3,400 irreducible k-points): 57 s on 32 vCPUs (AMD EPYC).", "Together these used 1.8 vCPU-hours."]}}